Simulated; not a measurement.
{"property": "binding energies and charge levels of a defect pair", "host": "germanium", "formula": "Ge", "space_group": "Fd-3m", "defect": "As on a site of Ge next to Ga on a site of Ge", "symbol": "As_Ge–Ga_Ge", "method": "The defects' values and the gaps are calculated by DFT, and not measured. The main ones are the hybrid HSE06's, with r²SCAN's beside them where those were obtained. The program is the DFT code, a plane-wave PAW code, at 420 eV, with one mean-value k-point in each supercell. In every functional the cell is held at r²SCAN's lattice, and the host's sites and the distances between them are r²SCAN's. At each charge r²SCAN relaxed many starts in the small cell (sites, bonds made or broken, spins and random moves), and the best of those in the main cell. HSE06 then relaxed the best few at the charges that might be stable, with further starts where a carrier might settle on one atom. In the main cell the lowest states' energies add r²SCAN's change from that k-point to a 2×2×2 mesh. Charged cells have Kumagai and Oba's correction (Phys. Rev. B 89, 195205), by our own code, with the static permittivity. Band edges are the perfect crystal's in the same functional, a hybrid's from a coarse mesh plus r²SCAN's change to a fine one, and they aren't shifted to the measured gap. As a check of the size, r²SCAN's lowest structures were relaxed again in the large cell. There is no spin–orbit coupling, dispersion term or vibrational energy. Each run's spin is collinear and fixed. Open shells with no net spin were tried only on dangling bonds in a covalent crystal, or where some moments had turned over by themselves. Holes on separate anions were mostly tried only with parallel spins, so their net spin is undecided.", "known_error": "Against 60 measured levels of pairs, most of them in Si and none a deep one in an oxide, this method's HSE06 missed by 0.09 eV on average and by at most 0.42, so close levels or spins may be in the wrong order, and 14 of the 60 came out metastable or at or beyond a band's edge. Against 18 measured binding energies HSE06 missed by 0.21 eV on average and by at most 0.74, nearly always binding too strongly. Other functionals' values weren't checked against measurements. Levels in wide-gap oxides and nitrides are probably less sure, since they move with the share of exact exchange. The large cell moved about 95% of r²SCAN's levels and bindings by 0.09 eV or less, though it tends to move a layered host's further. Searching 61 defects again, with three times the random moves, found a lower state in HSE06 for 5 of them, by 0.2 to 0.5 eV, and at 7 of 183 stable charges.", "definitions": "The two parts are nearest neighbours of their kinds of site, and an interstitial lies beside its partner or on an atom beside it. A binding energy is the separate parts' energy less the pair's, so it's positive where they attract. At a fixed charge the parts share it in the cheapest way that their counted states allow, which may leave a hole (h⁺) or an electron (e⁻) to the crystal. At a given Fermi level each has its own stable charge, and electrons come and go at that level. A neutral defect is the lowest of its neutral state and its charged ones with their carriers given to the crystal, at the band's edge or self-trapped. Each charge has the lowest sites, shape and spin that were found for it, so a level may join states on unlike sites. Levels are thermodynamic. Stable charges, structures and unlabelled values are HSE06's. A level at or just beyond an edge is of a localised state, and may lie inside the real gap, above all where HSE06's is too narrow. Another functional's values are for the same charges, from its own valence band, and may lie outside its own gap. They're left out where no such state was obtained in it, or its lowest isn't counted. A state isn't counted if a carrier has over 30% of its weight spread on the far half of the atoms, so shallow, hydrogen-like levels are missing, and such a donor or acceptor shows as charged across the gap. Nor is one in which the host breaks down at an extreme charge, by joining its anions with more holes than the parts bring or by further atoms leaving their sites, though most that have a milder charge's shape do count, as do most pairs with v_O at +2. Such states weren't searched in full. A state's energy is its cell's less the perfect cell's, with its electrons exchanged at the valence band's top and no reservoir for its atoms. Its nearest atoms are in Å from its middle. An atom's moment is the spin in its share of the cell, which can be a neighbour's dangling bond's. A small v is a vacancy.", "notes_with_values_in_HSE06_unless_they_name_another_method": [], "band_gap_eV": {"HSE06": 0.75, "r2SCAN": 0.35}, "binding_energies": {"at_fixed_charge": [{"reaction": "As_Ge(+1) + Ga_Ge(-1) → As_Ge–Ga_Ge(0)", "binding_eV": {"HSE06": 0.53, "r2SCAN": 0.51, "r2SCAN_in_the_large_cell": 0.51}}], "by_fermi_level_in_HSE06": [{"fermi_level": "the valence band's top", "reaction": "As_Ge(+1) + Ga_Ge(-1) → As_Ge–Ga_Ge(0)", "binding_eV": {"HSE06": 0.53}}, {"fermi_level": "mid-gap", "reaction": "As_Ge(+1) + Ga_Ge(-1) → As_Ge–Ga_Ge(0)", "binding_eV": {"HSE06": 0.53}}, {"fermi_level": "the conduction band's bottom", "reaction": "As_Ge(+1) + Ga_Ge(-1) → As_Ge–Ga_Ge(0)", "binding_eV": {"HSE06": 0.53}}], "between_neutral_defects_in_HSE06": {"binding_eV": {"HSE06": 1.28}, "with_their_carriers_in_the_crystal": ["As_Ge(+1)", "Ga_Ge(-1)"]}, "further_apart_in_r2SCAN": {"charge": 0, "about": "Some pairings beyond nearest neighbours, on the nearest pair's kinds of site, each relaxed once at its spin, with no search. A negative energy means that it's bound more strongly.", "pairings": [{"sites_apart_Å": 4.01, "energy_above_the_nearest_pair_eV": {"r2SCAN": 0.28}}, {"sites_apart_Å": 4.71, "energy_above_the_nearest_pair_eV": {"r2SCAN": 0.33}}, {"sites_apart_Å": 5.68, "energy_above_the_nearest_pair_eV": {"r2SCAN": 0.35}}]}}, "stable_charges_in_HSE06": [0], "charge_transition_levels": [], "parts_alone": {"As_Ge": {"stable_charges_in_HSE06": [1], "charge_transition_levels": []}, "Ga_Ge": {"stable_charges_in_HSE06": [-1], "charge_transition_levels": []}}, "states": [{"method": "HSE06, with r²SCAN's change to the finer mesh in its energy", "charge": 0, "stable_for_fermi_levels_eV": [0.0, 0.75], "net_spin_μB": 0, "structure": "One As lies on a 4-fold site of Ge, with 3 Ge at 2.48 Å and 1 Ga at 2.50 Å. One Ga lies on a 4-fold site of Ge, with 3 Ge at 2.43 to 2.44 Å and 1 As at 2.50 Å. Those two atoms are 2.50 Å apart.", "energy_eV": {"HSE06": -49.24}, "of_which_Kumagai_Oba_correction_eV": 0, "nearest_atoms": ["As -0.72 -0.72 -0.72", "Ga 0.72 0.72 0.72", "Ge -0.72 2.11 2.11", "Ge 2.11 -0.72 2.10", "Ge 2.11 2.11 -0.73", "Ge -2.16 0.70 -2.16", "Ge 0.70 -2.16 -2.16", "Ge -2.16 -2.16 0.70"]}], "search": {"charges_tried": [-2, -1, 0, 1, 2], "r2SCAN_relaxations_in_the_small_cell": 197, "r2SCAN_relaxations_in_the_main_cell": 11, "HSE06_relaxations": 1}, "host_crystal": {"lattice": "relaxed in r²SCAN", "primitive_cell_Å": ["0.0000 2.8377 -2.8377", "-2.8373 -2.8377 0.0000", "0.0000 2.8377 2.8377"], "atoms_Å": ["Ge -2.1280 0.7094 -2.1283", "Ge -0.7093 2.1283 2.1283"], "static_permittivity_in_r2SCAN_xx_yy_zz": [17.6, 17.6, 17.6], "supercells": {"small": {"atoms": 64, "nearest_image_Å": 11.3}, "main": {"atoms": 216, "nearest_image_Å": 17.0, "matrix": [[3, 6, 3], [3, 0, 3], [3, 0, -3]], "k_point": [0.23, -0.23, -0.25]}, "large": {"atoms": 440, "nearest_image_Å": 23.7}}}, "run_times": ["search of many r²SCAN relaxations, four at a time, in the small cell, 9 runs (64 atoms): 505 to 1,785 s each on 16 vCPUs (AMD EPYC).", "r²SCAN relaxation, in the main cell: 79 s on 32 vCPUs (AMD EPYC).", "r²SCAN relaxation, in the main cell, 14 runs: 6 to 16 s each on one H100.", "HSE06 band edges, in the primitive cell (2 atoms): 10 s on 32 vCPUs (AMD EPYC).", "r²SCAN band edges, in the primitive cell, 2 runs (2 atoms): 6 to 20 s each on 32 vCPUs (AMD EPYC).", "HSE06 relaxation, in the main cell, 2 runs: 16 to 18 s each on one H100.", "r²SCAN single point, in the main cell on 2×2×2 k-points: 239 s on 32 vCPUs (AMD EPYC).", "r²SCAN single point, in the main cell on 2×2×2 k-points, 6 runs: 10 to 11 s each on one H100.", "r²SCAN single point, in the main cell: 5 s on one H100.", "r²SCAN relaxation, in the large cell, 2 runs: 14 to 16 s each on one H100."]}